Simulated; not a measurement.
{"formula": "RaNp2F11", "space_group": "Ibam", "property": "electric field gradients and quadrupole couplings", "method": {"name": "r²SCAN+U (U = 1 eV on Np)", "program": "dft", "known_error": "In our tests on 74 crystals, none a known magnet or with a U, 83 quadrupole couplings lay typically 10% from the measured ones, but small ones can be far off, and in four salts with nearly degenerate d orbitals Fe's Mössbauer splittings were mostly 1.6 to 3 times too large."}, "notes": ["The gradients are for atoms at rest. Vzz is the tensor's principal value of largest size. A site's number counts its element's sites in the structure's order.", "Spin–orbit coupling is left out, which can move the gradients at and beside Np. In our tests it moved some heavy elements' by next to nothing, and Bi's in Bi₂Se₃ by over half.", "We haven't compared a gradient at Ra with measurement, so the known error doesn't cover it.", "The gradients are those of the magnetic state, whose order, uneven filling of the orbitals or slight distortion can give a site a gradient or an asymmetry that the structure's symmetry forbids. Where it makes a site's atoms differ, the largest is given.", "The remaining notes are on the crystal's structure and ground state.", "Nearly all the compounds of Ra from which the hull is built are copies of like elements' compounds, so a missing competing phase is likelier than usual.", "The ground state's moments on neptunium are the spins alone, without the orbital moments that spin–orbit coupling brings. The real moments on neptunium, and their order, may be quite different, or they may vanish.", "r²SCAN+U can choose the wrong magnetic order, or give one to a crystal that really has none."], "caution": "Some of these results are doubtful; see the notes after them.", "structure": {"cell": {"a": 8.466, "b": 10.783, "c": 12.611}, "sites": [["Ra", "4a", 0, 0, 0.25], ["Np", "8j", 0.1422, 0.321, 0], ["F", "4d", 0.5, 0, 0], ["F", "8j", 0.1355, 0.7164, 0], ["F", "16k", 0.0901, 0.197, 0.125], ["F", "16k", 0.2423, 0.0748, 0.3815]], "relaxed_in": "r²SCAN+U (U = 1 eV on Np)", "starting_structure": "a guess, made by putting other elements into another crystal's structure, with its cell estimated from like compounds, by learned potentials and a fit to DFT's volumes"}, "values": {"sites": {"Ra": {"Vzz_1e21_V_per_m2": 3.87, "asymmetry": 0.61}, "Np": {"Vzz_1e21_V_per_m2": null}, "F1": {"Vzz_1e21_V_per_m2": 7.75, "asymmetry": 0.38, "Vzz_axis": "towards a neighbouring Np"}, "F2": {"Vzz_1e21_V_per_m2": 8.03, "asymmetry": 0.02, "Vzz_axis": "towards a neighbouring Np"}, "F3": {"Vzz_1e21_V_per_m2": 5.51, "asymmetry": 0.25, "Vzz_axis": "towards a neighbouring Np"}, "F4": {"Vzz_1e21_V_per_m2": 5.45, "asymmetry": 0.18, "Vzz_axis": "towards a neighbouring Np"}}}, "ground_state": {"method": "r²SCAN+U", "program": "dft", "energy_above_hull_meV_per_atom": 0, "magnetic_order": "ferromagnetic", "kind_of_order_is_decided_in_this_method": false}, "notes_on_the_results": {"notes": ["In 10²¹ V/m², Vzz comes out as −16.4 (asymmetry 0.90) at Np. That isn't given as a value, since the f shell may be partly filled, and this calculation can't be relied on for which of its orbitals are filled.", "By Löwdin's projections, F1's p orbital along the axis of Vzz holds 1.76 electrons, and the two across it 1.89 each on average; F2's p orbital along the axis of Vzz holds 1.76 electrons, and the two across it 1.89 each on average; F3's p orbital along the axis of Vzz holds 1.77 electrons, and the two across it 1.87 each on average. These counts move charge from anions to cations, so they compare only between sites with like neighbours, and to about 0.03 electron. In our tests an imbalance of under 0.2 electron followed the gradient poorly.", "At Ra, a coarser mesh of k-points may change the gradient by up to a quarter, or by 0.04 × 10²¹ V/m² where it is small.", "Where the asymmetry is near 1, Vzz's sign and axis say little.", "The remaining notes are on the crystal's structure and ground state.", "The magnetic order is undecided, since the lowest states are too close to rank with confidence.", "The electrons with a U may settle in several states, and this is the lowest that a search found in this cell.", "The ground state's Fermi level lies less than 0.1 eV above a gap of about 0.7 eV, with 2 electrons between them for every 28 atoms, and less than 0.1 eV below a gap of about 1.7 eV, with 2 holes between them for every 28 atoms.", "The crystal comes out as a metal with its U, which suits insulators: a U favours moments, and an order of charges or orbitals that would open a gap can be missed."]}, "run_times": {"this_property": ["r²SCAN+U single point with electric field gradients, 2 runs (28 atoms, spin-polarised): 74 s (96 k-points) and 3.1 min (192 k-points) on 16 vCPUs (Intel Xeon).", "r²SCAN+U single point (28 atoms, 144 k-points, spin-polarised): 3.5 min on 16 vCPUs (Intel Xeon).", "Together these used 2.1 vCPU-hours."]}}